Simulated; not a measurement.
{"formula": "Cd4ZnS5", "space_group": "R3m", "property": "point defect", "of": {"defect": "Ho on Cd's site", "site": ["Cd", "3a", 0, 0, 0]}, "method": {"name": "r²SCAN supercell at one k-point, searched from several starting structures in PBEsol, corrected for its size, and set against HSE06's band edges, with the 4f electrons of Ho held in the core, as many as Ho³⁺ has", "program": "VASP 6.6.1, with our DFT code for the band edges and the permittivity, and pydefect 0.10.1 for the correction", "known_error": "This sort of defect wasn't checked systematically, but donors' levels deeper than 0.1 eV were 0.4 eV from measured ones on average, and anion vacancies' 0.6 eV; any level at which the 4f shell of Ho gains or loses an electron is missing, and so is any charge that needs one; formation energies were 0.5 eV off for Schottky and Frenkel pairs, nearly all in halides, and a like calculation of neutral oxygen vacancies was 0.8 eV off."}, "notes": ["Only the nearest neighbours are listed, so longer bonds may be left out.", "The remaining notes are on the crystal's structure and ground state.", "The gap in r²SCAN is typically 20 to 30% too narrow, by our tests."], "caution": "Some of these results are doubtful; see the notes after them.", "structure": {"cell": {"a": 4.078, "c": 50.371}, "sites": [["Cd", "3a", 0, 0, 0], ["Cd", "3a", 0, 0, 0.1963], ["Cd", "3a", 0, 0, 0.4019], ["Cd", "3a", 0, 0, 0.5981], ["Zn", "3a", 0, 0, 0.7988], ["S", "3a", 0, 0, 0.0503], ["S", "3a", 0, 0, 0.2465], ["S", "3a", 0, 0, 0.4524], ["S", "3a", 0, 0, 0.6484], ["S", "3a", 0, 0, 0.8449]], "relaxed_in": "r²SCAN", "starting_structure": "a calculated one from the Alexandria database"}, "values": {"host_band_gap_eV": 2.2, "stable_charges": [1, 0], "transition_levels": [{"charges": "+1/0", "above_valence_band_eV": 2.17, "below_conduction_band_eV": 0.03, "kind": "shallow donor"}], "formation_energy_with_fermi_level_at_valence_band_top_eV": {"+1": -0.85, "0": 1.32}, "formation_energy_with_fermi_level_in_mid_gap_eV": 0.24, "growth_for_these_energies": {"favours_the_defect": "most", "chemical_potentials_from_elements_at_0_K_eV": {"Ho": -3.62, "Cd": 0.0}, "in_equilibrium_with": ["the phases into which the crystal would decompose, in its place", "elemental Cd", "solid CdS from the Materials Project", "solid Ho₂CdS₄ from the Materials Project"]}}, "ground_state": {"method": "r²SCAN", "program": "our DFT code", "energy_above_hull_meV_per_atom": 24, "magnetic_order": "none"}, "notes_on_the_results": {"notes": ["Charges from +1 to −1 were calculated, in a supercell of 70 atoms whose images lie 10.8 Å apart. There, at one mean-value k-point, away from Γ, VASP relaxed twelve defect structures with PBEsol, and then, with r²SCAN, the best at each charge that the defect held. A relaxation stops, often at its first step in the second functional, once it is predicted to gain under 4 meV more in the first or 8 meV in the second, and that gain is counted. One that runs out of steps may have up to 50 meV left. The size correction (after Kumagai and Oba) uses a static permittivity of 8.9 to 9.4 by axis. Of three sites it is on the one that is lowest at a charge of +1, by 0.05 and 0.07 eV in PBEsol. Its other charges were started only there, and on another site its levels may differ. Of the four sites that Cd has, only three were calculated.", "Aligned by the mean electrostatic potential, HSE06's valence-band top lies 0.39 eV below r²SCAN's, and its conduction-band bottom 0.20 eV above r²SCAN's, whose gap is 1.61 eV with the supercell's settings. Unless it is said below, a deep level stays put while those edges move, so its depth changes by that edge's shift.", "The level (+1/0) is shallow: no deeper state of its electron was found by a search that began in PBEsol, and a hydrogen-like model with a calculated band mass of 0.17 free-electron masses binds it by roughly 0.028 eV.", "At a charge of +1, it has 4 S at 2.58 Å, where Cd had 4 S at 2.53 Å.", "These energies put the crystal 24 meV per atom above its competing phases of other formulas, which is within the functional's error, so it is taken as level with them, which narrows the chemical potentials' range or fixes them.", "The 4f electrons of Ho are held in the core, so any band edge, level or trapping that they would bring is left out. At a charge of −1 the extra electrons spread widely from each of the search's usual starting structures that settled in PBEsol, whose conduction band lies too low. So four distorted starting structures were relaxed again at a k-point where that band lies 0.50 eV higher. The lowest structure that kept those electrons localised gave no such state back at the usual k-point, with its atoms held. A DX centre isn't ruled out.", "With the Fermi level less than 0.85 eV above the valence-band top its energy is below zero, so it would form until it had pushed the Fermi level back."]}, "run_times": {"this_property": ["Our DFT code, r²SCAN single point (10 atoms, 49 k-points): 5 s on 4 vCPUs (AMD EPYC 9R45).", "Our DFT code, HSE06 single point (10 atoms, 49 k-points): 45 s on 16 vCPUs (AMD EPYC).", "Our DFT code, r²SCAN single point with band energies (10 atoms, 100 k-points, bands at 4 k-points): 14 s on 4 vCPUs (Intel Xeon 6975P-C).", "Our DFT code, r²SCAN DFPT Γ-point phonons, permittivity and Born charges with their ground state (10 atoms, 100 k-points, further k-points of its own for the field's response): 55 s on 16 vCPUs (AMD EPYC).", "pydefect, finite-size charge corrections, 12 runs: 2 to 3 s each on 4 vCPUs (Intel Xeon), summing to 26 s.", "Its runs, timed or not, include those on the perfect crystal, and any on an element, but not those behind its hull of competing phases."]}}